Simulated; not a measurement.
{"formula": "VFeIr6", "space_group": "P4/mmm", "property": "Bader charges", "method": {"name": "r²SCAN, with Bader's analysis of the density", "program": "our DFT code", "known_error": "In our tests on over 100 crystals, our DFT code's and VASP's mean charges of an element differed by 0.01 e in the median, and by about 0.3 e at most, in perchlorates, where our DFT code's match a calculation with all the electrons."}, "notes": ["A Bader charge is not an oxidation state: in a salt it's usually smaller, and in an alloy it also counts how the atoms share the space.", "Our own script averages the atoms' charges, and gives any maximum of the density on a bond between two like atoms of a non-metal or metalloid to those atoms.", "Electrons between the atoms, as in an electride, count as an atom's unless the density has a maximum there.", "The values leave out spin–orbit coupling.", "The remaining notes are on the crystal's structure and ground state.", "r²SCAN puts the magnetic metals Cr, Fe and Co too low in energy beside many of their compounds, so one that has been made can seem unstable, most of all where that element is among its competing phases.", "r²SCAN can give a metal moments that are too large, or that the real one lacks, and can choose the wrong order."], "structure": {"cell": {"a": 3.806, "c": 7.628}, "sites": [["V", "1a", 0, 0, 0], ["Fe", "1b", 0, 0, 0.5], ["Ir", "1c", 0.5, 0.5, 0], ["Ir", "1d", 0.5, 0.5, 0.5], ["Ir", "4i", 0, 0.5, 0.2463]], "relaxed_in": "r²SCAN", "starting_structure": "a calculated one from the Alexandria database"}, "values": {"mean_charges_e": {"V": 1.42, "Fe": 0.91, "Ir": -0.39}, "mean_basin_volumes_Å3": {"V": 8.3, "Fe": 9.2, "Ir": 15.5}}, "ground_state": {"method": "r²SCAN", "program": "our DFT code", "energy_above_hull_meV_per_atom": 10, "magnetic_order": "antiferromagnetic"}, "run_times": {"this_property": ["Our DFT code, r²SCAN single point with Bader charges (16 atoms, 400 k-points, spin-polarised): 39 s on 16 vCPUs (AMD EPYC)."]}}